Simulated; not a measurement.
{"formula": "AcH2At", "space_group": "P-3m1", "property": "relaxed structure and formation energy", "method": {"name": "r²SCAN+rVV10", "program": "our DFT code", "known_error": "On layered crystals in our tests, it missed measured formation enthalpies by 0.08 eV per atom and volumes by 1.9% on average."}, "notes": ["A learned potential took the relaxation's first steps, and DFT finished it. No distortion of lower symmetry was looked for, except any that an order of spins or orbitals brings, so the crystal may be unstable against one.", "The values with spin–orbit coupling rest on a further run, with no atom moved. All the others leave it out. In our tests on six compounds, our DFT code and VASP differed by 0.01 eV per atom on average in the coupling's effect on the formation energy.", "The hull is built from a list of measured and predicted phases of these elements, in the same method. Most of those were relaxed by a learned potential and then loosely by DFT, which in a few left the potential's cell as it was.", "The formation energy leaves out zero-point energy, which matters with so much hydrogen.", "A label such as H1 counts that element's sites, in the structure's order.", "Our list of phases has no other structure of this formula, so none was compared.", "Nearly all the compounds of At from which the hull is built are copies of like elements' compounds, so a missing competing phase is likelier than usual.", "Spin–orbit coupling, left out unless a result names it, is strong in At. In our r²SCAN tests it raised four astatides' formation energies by 0.2 eV per At atom, lowered KAtF₄'s by as much, and narrowed the astatides' gaps by up to 0.9 eV.", "The gap in r²SCAN+rVV10 is typically 20 to 30% too narrow, by our tests.", "With spin–orbit coupling a gap in r²SCAN+rVV10 is usually too narrow, so it needn't be nearer the real one than the gap without."], "values": {"formation_energy_eV_per_atom": -1.025, "energy_above_hull_meV_per_atom": 0, "band_gap_eV": 2.74, "gap_is_direct": false, "least_direct_gap_eV": 3.3, "density_g_per_cm3": 7.68, "volume_Å3_per_atom": 23.72, "magnetic_order": "none", "formation_energy_with_spin_orbit_eV_per_atom": -0.976, "band_gap_with_spin_orbit_eV": 2.04, "least_direct_gap_with_spin_orbit_eV": 2.66, "dimensions_of_bonding": 2, "is_polar": false, "nearest_neighbours_Å": {"Ac–H": 2.49, "H–At": 3.44}, "neighbours": {"Ac": "7 H (3 at 2.49, 1 at 2.53 and 3 at 2.69 Å) and 3 At at 3.46 Å", "H1": "3 Ac at 2.49 Å", "H2": "4 Ac (1 at 2.53 and 3 at 2.69 Å)", "At": "1 H at 3.44 Å and 3 Ac at 3.46 Å"}, "lowest_mixture_of_other_formulas": [{"formula": "AcH3", "space_group": "Fm-3m", "share_of_atoms": 0.5, "formation_energy_eV_per_atom": -0.702, "structure_is_from": "the Materials Project"}, {"formula": "AcHAt2", "space_group": "R3m", "share_of_atoms": 0.5, "formation_energy_eV_per_atom": -1.342, "structure_is_by_analogy": true}], "energy_above_that_mixture_meV_per_atom": -3}, "structure": {"cell": {"a": 4.293, "c": 11.888}, "sites": [["Ac", "2d", "1/3", "2/3", 0.1499], ["H", "2c", 0, 0, 0.1328], ["H", "2d", "1/3", "2/3", 0.9372], ["At", "2d", "1/3", "2/3", 0.6474]], "relaxed_in": "r²SCAN+rVV10", "before_relaxation": {"source": "a guess, made by putting other elements into another crystal's structure, with its cell estimated from like compounds, by learned potentials and a fit to DFT's volumes", "space_group": "P-3m1", "cell": {"a": 4.341, "c": 12.527}, "sites": [["Ac", "2d", "1/3", "2/3", 0.1487], ["H", "2c", 0, 0, 0.1432], ["H", "2d", "1/3", "2/3", 0.9387], ["At", "2d", "1/3", "2/3", 0.6513]]}}, "notes_on_the_results": {"notes": ["Through its 7 H, Ac shares edges with 9 Ac. That count leaves out At.", "The strongest bonds, judged by their lengths, form layers, and the shortest contact between those is At–At at 4.29 Å.", "The formation energy is relative to fcc Ac, H₂ molecules and solid At₂ (a calculated form, as the solid has never been made).", "The relaxed crystal is itself among the listed phases, one built by analogy with a form of AcH₂I.", "Astatine and actinium have no stable isotopes, so this crystal is radioactive.", "No moments survive from a start with parallel spins.", "The band gap is indirect, from a point near k = (0.07, 0, 0.42) to K. The least direct gap lies at a point near k = (0.1, 0.07, 0). Here k is in the reciprocal axes of the conventional cell."]}, "run_times": {"relaxation_and_ground_state": ["The learned potential PET-MAD, first guess at the structure, which DFT may not use (8 atoms): 12 s on 4 vCPUs (AMD EPYC).", "Our DFT code, r²SCAN+rVV10 single point, 2 runs (8 atoms): 11 s (36 k-points) and 21 s (54 k-points, spin-polarised) on 4 vCPUs.", "Our DFT code, r²SCAN+rVV10 relaxation (8 atoms, 54 k-points, 21 steps): 3.4 min on 4 vCPUs (AMD EPYC).", "Our DFT code, r²SCAN+rVV10 relaxation (8 atoms, 243 k-points, 2 steps): 10 s on 16 vCPUs (Intel Xeon).", "Our DFT code, r²SCAN+rVV10 single point with band energies, 3 runs (8 atoms, 54 k-points): from 12 s (bands at 59 k-points) to 18 s (bands at 15 k-points) on 4 vCPUs, summing to 43 s.", "Our DFT code, r²SCAN+rVV10+SOC single point with band energies, 2 runs (8 atoms, 36 k-points): 51 s (bands at 12 k-points) and 76 s (with a search for the band edges over many further k-points) on 16 vCPUs (Intel Xeon).", "Together these used 56 vCPU-minutes."]}}